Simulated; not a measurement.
{"subject": "Diffusion of Ag in place of Si, with one Si vacancy, along the (101) twin boundary of NiSi (MnP type)", "series": ["Vacancies, alone or with a guest, diffusing along the (101) twin boundary of NiSi (MnP type), in which the moving element changes", "Diffusion of Ag in place of Si, with one Si vacancy, along grain boundaries of NiSi (MnP type), in which the boundary changes"], "method": "Plane-wave PAW r²SCAN, at a cutoff of 480 eV, with no spin–orbit coupling, zero-point energy, tunnelling or entropy. The periodic cell has 224 sites and one defect, 10.1 Å from its images. Its size is fixed, as are the atoms at its second boundary, 13.3 Å away. The perfect crystal's cell has 96 sites, and meshes that are about as dense. A learned potential proposed the defect's forms and the hops between them, some of several atoms at once, within about 4.5 Å of the boundary. An optimiser of ours then relaxed on r²SCAN's forces the forms that might be lowest, and the forms and saddles of the lowest routes, aiming at 0.03 eV/Å, on 4 k-points and with a Gaussian smearing of 0.25 eV. Those runs had no spin. It passed by those of the host's hops that the potential, corrected by the case's DFT results, put about 0.3 eV or more under their route's top. Hops in which atoms pass from site to site in a ring round the cell, or that take an antisite about half its width from the rest of the defect, were left out. Each relaxed hop was traced from end to end, in steps that move no atom by more than about 1 Å, so a short one may have no points but its ends and its top. No frequencies were calculated. Each energy is a single point on 21 k-points, with a search for lower electronic states, extrapolated from a smearing of 0.15 eV. There the program solves a few k-points and interpolates to the rest, and the search's trials take a coarser mesh. The other methods are such single points on r²SCAN's deciding structures, on 21 k-points, scaled to their own volume of NiSi: PBEsol (360 eV, lengths × 0.9978) and RPBE (360 eV, lengths × 1.0162). Lengths, charges and moments are r²SCAN's. A route is a chain of hops that carries Ag on without end, at least partly along the named direction, and its migration barrier is its highest point over that defect's lowest form. A guest and its vacancy or extra atom travel together, within about half the cell's width, so routes on which they part are left out. Of the host's atoms only Si was sent from site to site, so forms and routes with antisites weren't sought, though any that turned up count. They could raise or lower the barrier. Each migration barrier counts from the lowest state in its own cell, so where the boundary binds the mover it can have a higher one than the crystal and still carry more.", "known_errors": "In random cases without a gap, a second search, twice as hard and on another potential, changed the easiest direction's value by 0.03 eV on average (2% of the mean value), and by over 0.1 eV in 4 of 32, and the other direction's by 0.02 eV on average (1% of the mean value), and by over 0.1 eV in 3 of 32. In tests, mostly of metals' grain boundaries, a new search in a cell of about twice the area changed the easiest direction's value by 0.15 eV on average (8% of the mean value), and by over 0.1 eV in 7 of 12, and the other direction's by 0.13 eV on average (6% of the mean value), and by over 0.1 eV in 3 of 11. One ordered boundary or interface at 0 K isn't a real one, which is more disordered and has many routes. ", "lab_check": "Too few measurements could be compared to pass or fail our migration barriers in conducting compounds. The mean error of r²SCAN was 1.56 eV for 3 loosely measured activation energies of guests in films of TiN (205% of their size, with all of ours too high). Such measurements disagree widely, and a film may have open gaps between its grains.", "clean_boundary": {"method": "r²SCAN", "crystal": "MnP type", "disorientation_deg": 85.01, "energy_J_m2": 0.573, "excess_volume_A": 0.15, "roomiest_hole_radius_A": 2.06, "roomiest_hole_radius_in_the_bulk_A": 1.93, "repeat_in_coincidence_cells": 2, "found_by": "A search of 978 trials on interatomic potentials, ranked by the learned PET-MAD, varied the grains' slide, the boundary's number of atoms and its repeat, at the crystal's composition. r²SCAN relaxed the lowest candidates, and this is the lowest of those that ended soundly, or the simplest that ties with it."}, "doubts": ["Some of these results are doubtful; see the notes after them."], "in_the_perfect_crystal": [{"defect": "Ag in place of Si, with one Si vacancy", "searched": {"PET-MAD": {"starts": 53, "forms": 41, "paths": 292}, "r²SCAN": {"forms": 17, "paths": 5, "further_tops_looked_at": 3}}, "forms": [{"form": "A", "Ag": {"neighbours_A": {"Ni": [2.52, 2.52, 2.54, 2.56, 2.58, 2.62], "Si": [2.64, 2.7, 2.96, 2.98, 3.06]}, "next_atom_beyond_those_A": 3.18, "Voronoi_volume_A3": 14.2, "from_the_nearest_Si_site_A": 0.24, "Bader_charge_e": -0.06}, "emptiest_Si_site_before_it_was_emptied": {"neighbours_A": {"Ni": [2.26, 2.31, 2.31, 2.36, 2.39, 2.39], "Si": [2.65, 2.65]}, "next_atom_beyond_those_A": 3.16, "Voronoi_volume_A3": 12.3}, "nearest_atom_to_that_site_now_A": 1.93, "Ag_to_that_A": 4.44, "over_the_lowest_form_eV": {"r²SCAN": 0.0}}, {"form": "B", "Ag": {"neighbours_A": {"Ni": [2.49, 2.5, 2.5, 2.52, 2.52, 2.59], "Si": [2.67, 2.67]}, "next_atom_beyond_those_A": 2.96, "Voronoi_volume_A3": 14.1, "from_the_nearest_Si_site_A": 0.14, "Bader_charge_e": -0.08}, "emptiest_Si_site_before_it_was_emptied": {"neighbours_A": {"Ni": [2.26, 2.31, 2.31, 2.36, 2.39, 2.39], "Si": [2.65, 2.65]}, "next_atom_beyond_those_A": 3.16, "Voronoi_volume_A3": 12.3}, "nearest_atom_to_that_site_now_A": 2.25, "Ag_to_that_A": 7.29, "over_the_lowest_form_eV": {"r²SCAN": 0.04}}, {"form": "C", "Ag": {"neighbours_A": {"Ni": [2.5, 2.5, 2.51, 2.51, 2.53, 2.6], "Si": [2.65, 2.66]}, "next_atom_beyond_those_A": 2.99, "Voronoi_volume_A3": 14.1, "from_the_nearest_Si_site_A": 0.14, "Bader_charge_e": -0.08}, "emptiest_Si_site_before_it_was_emptied": {"neighbours_A": {"Ni": [2.26, 2.31, 2.31, 2.36, 2.39, 2.39], "Si": [2.65, 2.65]}, "next_atom_beyond_those_A": 3.16, "Voronoi_volume_A3": 12.3}, "nearest_atom_to_that_site_now_A": 2.24, "Ag_to_that_A": 5.39, "over_the_lowest_form_eV": {"r²SCAN": 0.07}}, {"form": "D", "Ag": {"neighbours_A": {"Ni": [2.44, 2.52, 2.53, 2.54, 2.55, 2.69], "Si": [2.59, 2.92, 3.03]}, "next_atom_beyond_those_A": 3.2, "Voronoi_volume_A3": 15.4, "from_the_nearest_Si_site_A": 0.25, "Bader_charge_e": -0.06}, "emptiest_Si_site_before_it_was_emptied": {"neighbours_A": {"Ni": [2.26, 2.31, 2.31, 2.36, 2.39, 2.39], "Si": [2.65, 2.65]}, "next_atom_beyond_those_A": 3.16, "Voronoi_volume_A3": 12.3}, "nearest_atom_to_that_site_now_A": 2.29, "Ag_to_that_A": 2.42, "over_the_lowest_form_eV": {"r²SCAN": 0.16}}], "main_hops": [{"hop": 1, "between_forms": ["D", "D"], "atoms_that_move_A": [["Ag", 2.21]], "Ag_at_the_top": {"neighbours_A": {"Ni": [2.37, 2.38, 2.87, 2.87, 2.92, 2.93, 3.02, 3.03], "Si": [2.62, 2.63, 2.89, 2.9]}, "next_atom_beyond_those_A": 3.71, "Voronoi_volume_A3": 16.0, "Bader_charge_e": -0.04}, "top_over_its_two_ends_eV": {"r²SCAN": [0.23, 0.23]}, "top_over_the_lowest_form_eV": {"r²SCAN": 0.38}}, {"hop": 2, "between_forms": ["A", "D"], "atoms_that_move_A": [["Si", 3.31]], "Si_at_the_top": {"neighbours_A": {"Ni": [2.17, 2.17, 2.19, 2.32], "Si": [2.29, 2.52]}, "next_atom_beyond_those_A": 2.82, "Voronoi_volume_A3": 12.5, "Bader_charge_e": 0.43}, "top_over_its_two_ends_eV": {"r²SCAN": [1.36, 1.2]}, "top_over_the_lowest_form_eV": {"r²SCAN": 1.36}}], "lowest_route_in_any_direction": {"hops_in_a_repeat": 14, "repeat_A": 3.35, "highest_hop": 2, "migration_barrier_eV": {"r²SCAN": 1.36, "PBEsol": 1.46, "RPBE": 1.24}}}], "at_the_boundary": [{"defect": "Ag in place of Si, with one Si vacancy", "searched": {"PET-MAD": {"starts": 284, "forms": 366, "paths": 935}, "r²SCAN": {"forms": 55, "paths": 26, "further_tops_looked_at": 36}}, "forms": [{"form": "A", "Ag": {"height_A": 0.22, "neighbours_A": {"Si": [2.61, 2.61, 3.09], "Ni": [2.62, 2.62, 2.76, 2.76, 2.8, 2.8, 2.83]}, "next_atom_beyond_those_A": 3.35, "Voronoi_volume_A3": 16.3, "from_the_nearest_Si_site_A": 0.78, "Bader_charge_e": 0.0}, "emptiest_Si_site_before_it_was_emptied": {"height_A": 3.83, "neighbours_A": {"Ni": [2.27, 2.3, 2.3, 2.32, 2.42, 2.42], "Si": [2.66, 2.66]}, "next_atom_beyond_those_A": 3.14, "Voronoi_volume_A3": 12.4}, "nearest_atom_to_that_site_now_A": 0.91, "Ag_to_that_A": 3.66, "host_atoms_well_off_their_sites": 1, "over_the_lowest_form_eV": {"r²SCAN": 0.0}}, {"form": "B", "Ag": {"height_A": 0.27, "neighbours_A": {"Ni": [2.49, 2.5, 2.55, 2.57, 2.58, 2.87], "Si": [2.67, 2.69, 2.97, 2.97, 3.09]}, "next_atom_beyond_those_A": 3.38, "Voronoi_volume_A3": 15.2, "from_the_nearest_Si_site_A": 0.16, "Bader_charge_e": -0.03}, "emptiest_Si_site_before_it_was_emptied": {"height_A": 2.58, "neighbours_A": {"Ni": [2.26, 2.3, 2.3, 2.34, 2.35, 2.37], "Si": [2.63, 2.64]}, "next_atom_beyond_those_A": 3.12, "Voronoi_volume_A3": 12.1}, "nearest_atom_to_that_site_now_A": 2.25, "Ag_to_that_A": 4.3, "over_the_lowest_form_eV": {"r²SCAN": 0.24}}, {"form": "C", "Ag": {"height_A": 0.2, "neighbours_A": {"Ni": [2.45, 2.5, 2.5, 2.6, 2.64, 2.89], "Si": [2.64, 2.98, 3.03]}, "next_atom_beyond_those_A": 3.18, "Voronoi_volume_A3": 16.3, "from_the_nearest_Si_site_A": 0.18, "Bader_charge_e": -0.05}, "emptiest_Si_site_before_it_was_emptied": {"height_A": 1.82, "neighbours_A": {"Ni": [2.29, 2.32, 2.32, 2.32, 2.44], "Si": [2.66, 2.67, 2.71]}, "next_atom_beyond_those_A": 2.93, "Voronoi_volume_A3": 13.4}, "nearest_atom_to_that_site_now_A": 2.32, "Ag_to_that_A": 2.61, "over_the_lowest_form_eV": {"r²SCAN": 0.45}}, {"form": "D", "Ag": {"height_A": 0.07, "neighbours_A": {"Ni": [2.54, 2.54, 2.59, 2.63, 2.64, 2.92, 2.98], "Si": [2.69, 2.72, 2.9]}, "next_atom_beyond_those_A": 3.3, "Voronoi_volume_A3": 15.7, "from_the_nearest_Si_site_A": 0.95, "Bader_charge_e": -0.01}, "antisites": ["Ni on Si, 4.0 Å from the empty site"], "atoms_between_sites": ["Ag", "Si"], "element_of_the_empty_site": "Si", "emptiest_Si_site_before_it_was_emptied": {"height_A": 1.82, "neighbours_A": {"Ni": [2.29, 2.31, 2.32, 2.32, 2.44], "Si": [2.66, 2.67, 2.71]}, "next_atom_beyond_those_A": 2.93, "Voronoi_volume_A3": 13.4}, "nearest_atom_to_that_site_now_A": 0.56, "Ag_to_that_A": 2.81, "host_atoms_well_off_their_sites": 2, "over_the_lowest_form_eV": {"r²SCAN": 0.46}}, {"form": "E", "Ag": {"height_A": 0.25, "neighbours_A": {"Ni": [2.5, 2.5, 2.56, 2.61, 2.61, 2.83], "Si": [2.67, 2.67, 2.93, 2.94]}, "next_atom_beyond_those_A": 3.14, "Voronoi_volume_A3": 15.4, "from_the_nearest_Si_site_A": 0.23, "Bader_charge_e": -0.05}, "emptiest_Si_site_before_it_was_emptied": {"height_A": 0.21, "neighbours_A": {"Ni": [2.29, 2.31, 2.31, 2.36, 2.37], "Si": [2.67, 2.67]}, "next_atom_beyond_those_A": 3.08, "Voronoi_volume_A3": 13.5}, "nearest_atom_to_that_site_now_A": 2.29, "Ag_to_that_A": 3.58, "over_the_lowest_form_eV": {"r²SCAN": 0.48}}, {"form": "F", "Ag": {"height_A": 0.29, "neighbours_A": {"Ni": [2.51, 2.51, 2.52, 2.55, 2.55, 2.91], "Si": [2.71, 2.71, 3.0, 3.0, 3.08]}, "next_atom_beyond_those_A": 3.3, "Voronoi_volume_A3": 15.3, "from_the_nearest_Si_site_A": 0.11, "Bader_charge_e": -0.03}, "emptiest_Si_site_before_it_was_emptied": {"height_A": 0.21, "neighbours_A": {"Ni": [2.29, 2.31, 2.31, 2.36, 2.37], "Si": [2.67, 2.67]}, "next_atom_beyond_those_A": 3.08, "Voronoi_volume_A3": 13.5}, "nearest_atom_to_that_site_now_A": 2.31, "Ag_to_that_A": 3.89, "over_the_lowest_form_eV": {"r²SCAN": 0.55}}, {"form": "G", "Ag": {"height_A": 1.85, "neighbours_A": {"Ni": [2.46, 2.49, 2.53, 2.53, 2.54], "Si": [2.6, 2.63, 2.7]}, "next_atom_beyond_those_A": 3.06, "Voronoi_volume_A3": 14.7, "from_the_nearest_Si_site_A": 0.05, "Bader_charge_e": -0.07}, "emptiest_Si_site_before_it_was_emptied": {"height_A": 1.82, "neighbours_A": {"Ni": [2.29, 2.31, 2.32, 2.32, 2.44], "Si": [2.66, 2.67, 2.71]}, "next_atom_beyond_those_A": 2.93, "Voronoi_volume_A3": 13.4}, "nearest_atom_to_that_site_now_A": 2.21, "Ag_to_that_A": 6.2, "over_the_lowest_form_eV": {"r²SCAN": 0.61}}, {"form": "H", "Ag": {"height_A": 1.84, "neighbours_A": {"Ni": [2.48, 2.49, 2.54, 2.54, 2.55], "Si": [2.62, 2.62, 2.69]}, "next_atom_beyond_those_A": 2.98, "Voronoi_volume_A3": 14.7, "from_the_nearest_Si_site_A": 0.03, "Bader_charge_e": -0.07}, "emptiest_Si_site_before_it_was_emptied": {"height_A": 0.21, "neighbours_A": {"Ni": [2.29, 2.31, 2.31, 2.36, 2.37], "Si": [2.67, 2.67]}, "next_atom_beyond_those_A": 3.08, "Voronoi_volume_A3": 13.5}, "nearest_atom_to_that_site_now_A": 2.2, "Ag_to_that_A": 4.03, "over_the_lowest_form_eV": {"r²SCAN": 0.86}}, {"form": "I", "Ag": {"height_A": 1.71, "neighbours_A": {"Ni": [2.45, 2.49, 2.54, 2.56, 2.65], "Si": [2.59, 2.87, 2.89, 3.03]}, "next_atom_beyond_those_A": 3.12, "Voronoi_volume_A3": 16.2, "from_the_nearest_Si_site_A": 0.24, "Bader_charge_e": -0.04}, "emptiest_Si_site_before_it_was_emptied": {"height_A": 0.21, "neighbours_A": {"Ni": [2.29, 2.31, 2.31, 2.36, 2.37], "Si": [2.67, 2.67]}, "next_atom_beyond_those_A": 3.08, "Voronoi_volume_A3": 13.5}, "nearest_atom_to_that_site_now_A": 2.33, "Ag_to_that_A": 2.45, "over_the_lowest_form_eV": {"r²SCAN": 0.87}}], "main_hops": [{"hop": 1, "between_forms": ["C", "I"], "atoms_that_move_A": [["Ag", 2.39]], "Ag_at_the_top": {"height_A": 1.12, "neighbours_A": {"Ni": [2.38, 2.42, 2.53], "Si": [2.5]}, "next_atom_beyond_those_A": 2.79, "Voronoi_volume_A3": 17.6, "Bader_charge_e": -0.03}, "top_over_its_two_ends_eV": {"r²SCAN": [0.79, 0.38]}, "top_over_the_lowest_form_eV": {"r²SCAN": 1.24}}, {"hop": 2, "between_forms": ["one that isn't listed", "one that isn't listed"], "atoms_that_move_A": [["Si", 2.2]], "Si_at_the_top": {"height_A": 1.17, "neighbours_A": {"Ni": [2.14, 2.17, 2.25]}, "next_atom_beyond_those_A": 2.54, "Voronoi_volume_A3": 15.9, "Bader_charge_e": 0.63}, "top_over_the_lowest_form_eV": {"r²SCAN": 1.46}}, {"hop": 3, "between_forms": ["one that isn't listed", "one that isn't listed"], "atoms_that_move_A": [["Si", 2.21]], "Si_at_the_top": {"height_A": 1.17, "neighbours_A": {"Ni": [2.14, 2.17, 2.25]}, "next_atom_beyond_those_A": 2.54, "Voronoi_volume_A3": 15.9, "Bader_charge_e": 0.63}, "top_over_the_lowest_form_eV": {"r²SCAN": 1.47}}, {"hop": 4, "between_forms": ["D", "E"], "atoms_that_move_A": [["Si", 2.49], ["Ni", 1.83], ["Ag", 1.17]], "Ag_at_the_top": {"height_A": 0.38, "neighbours_A": {"Ni": [2.44, 2.44, 2.48, 2.71, 2.71, 2.87, 2.87], "Si": [2.47, 2.87]}, "next_atom_beyond_those_A": 3.08, "Voronoi_volume_A3": 14.9, "Bader_charge_e": -0.06}, "top_over_its_two_ends_eV": {"r²SCAN": [1.04, 1.02]}, "top_over_the_lowest_form_eV": {"r²SCAN": 1.5}}, {"hop": 5, "between_forms": ["one that isn't listed", "one that isn't listed"], "atoms_that_move_A": [["Si", 1.83]], "Si_at_the_top": {"height_A": 1.74, "neighbours_A": {"Ni": [2.19, 2.23, 2.27, 2.54, 2.83], "Si": [2.51, 2.72, 2.74, 2.77]}, "next_atom_beyond_those_A": 3.2, "Voronoi_volume_A3": 13.9, "Bader_charge_e": 0.47}, "top_over_the_lowest_form_eV": {"r²SCAN": 1.52}}, {"hop": 6, "between_forms": ["G", "H"], "atoms_that_move_A": [["Si", 2.53]], "Si_at_the_top": {"height_A": 1.25, "neighbours_A": {"Ni": [2.15, 2.19, 2.25]}, "next_atom_beyond_those_A": 2.52, "Voronoi_volume_A3": 15.7, "Bader_charge_e": 0.59}, "top_over_its_two_ends_eV": {"r²SCAN": [0.92, 0.67]}, "top_over_the_lowest_form_eV": {"r²SCAN": 1.53}}, {"hop": 7, "between_forms": ["one that isn't listed", "B"], "atoms_that_move_A": [["Si", 3.17]], "Si_at_the_top": {"height_A": 3.44, "neighbours_A": {"Ni": [2.16, 2.18, 2.2, 2.33], "Si": [2.3, 2.53]}, "next_atom_beyond_those_A": 2.75, "Voronoi_volume_A3": 13.0, "Bader_charge_e": 0.52}, "top_over_the_lowest_form_eV": {"r²SCAN": 1.61}}, {"hop": 8, "between_forms": ["B", "F"], "atoms_that_move_A": [["Si", 2.96]], "Si_at_the_top": {"height_A": 1.87, "neighbours_A": {"Ni": [2.14, 2.16, 2.19, 2.46], "Si": [2.38, 2.56]}, "next_atom_beyond_those_A": 2.97, "Voronoi_volume_A3": 13.9, "Bader_charge_e": 0.55}, "top_over_its_two_ends_eV": {"r²SCAN": [1.36, 1.06]}, "top_over_the_lowest_form_eV": {"r²SCAN": 1.61}}], "lowest_route_along_[010]": {"hops_in_a_repeat": 24, "repeat_A": {"[010]": 6.69, "[-101]": 0.0}, "highest_hop": 6, "migration_barrier_eV": {"r²SCAN": 1.53, "PBEsol": 1.52, "RPBE": 1.44}}, "lowest_route_along_[-101]": {"hops_in_a_repeat": 14, "repeat_A": {"[010]": 0.0, "[-101]": 7.56}, "highest_hop": 8, "migration_barrier_eV": {"r²SCAN": 1.61, "PBEsol": 1.84, "RPBE": 1.55}}}], "result": {"in the perfect crystal": {"migration_barrier_eV": {"r²SCAN": 1.36, "PBEsol": 1.46, "RPBE": 1.24}}, "along [010]": {"migration_barrier_eV": {"r²SCAN": 1.53, "PBEsol": 1.52, "RPBE": 1.44}}, "along [-101]": {"migration_barrier_eV": {"r²SCAN": 1.61, "PBEsol": 1.84, "RPBE": 1.55}}, "easiest_top_over_the_lowest_state_in_the_perfect_crystal_eV": {"r²SCAN": 1.28, "PBEsol": 1.29, "RPBE": 1.12}, "easiest_direction_less_the_perfect_crystal_eV": {"r²SCAN": 0.18, "PBEsol": 0.06, "RPBE": 0.19}, "with_the_segregation_energy_counted": {"about": "That difference plus the segregation energy is the change in the activation energy of the flux that this defect carries, while it's dilute and in equilibrium with the perfect crystal. A strongly bound one soon fills its sites, and then gains less. Another defect may carry more.", "easiest_direction_less_the_perfect_crystal_eV": {"r²SCAN": -0.07, "PBEsol": -0.18, "RPBE": -0.12}, "agreement": "The methods agree on the sign. In r²SCAN, PBEsol and RPBE that flux has a lower activation energy along the boundary. They span 0.11 eV, or 61% of the largest."}, "log10_rates": {"about": "The common logarithm of (kT/h) exp(−E/kT), per second, with that migration barrier as E. The prefactor is assumed, and entropies and correlation are left out, so it may be off by a few powers of ten. It's for a defect that is already there.", "at_100_C": {"easiest direction": {"r²SCAN": -7.8, "PBEsol": -7.6, "RPBE": -6.6, "spread": 1.2}, "perfect crystal": {"r²SCAN": -5.5, "PBEsol": -6.8, "RPBE": -3.9, "spread": 2.9}}, "at_400_C": {"easiest direction": {"r²SCAN": 1.7, "PBEsol": 1.8, "RPBE": 2.4, "spread": 0.7}, "perfect crystal": {"r²SCAN": 3.0, "PBEsol": 2.2, "RPBE": 3.9, "spread": 1.7}}}}, "structures": {"of": "Ag in place of Si, with one Si vacancy, at the boundary, relaxed in r²SCAN", "cell_A": [[6.6893, 7.5588, 0.0], [-6.6893, 7.5588, 0.0], [0.0, 0.0, 26.6576]], "boundary_at_z_A": 13.33, "symbols": "Ni Ni Ni Ni Ni Ni Ni Ni Ni Ni Ni Ni Ni Ni Ni Ni Ni Ni Ni Ni Ni Ni Ni Ni Si Si Si Si Si Si Si Si Si Si Si Si Si Si Si Si Ni Ni Ni Ni Ni Ni Ni Ni Ni Ni Ni Ni Ni Ni Ni Ni Ni Ni Ni Ni Ni Ni Ni Ni Ni Ni Ni Ni Ni Ni Ni Ni Ni Ni Ni Ni Ni Ni Ni Ni Ni Ni Ni Ni Ni Ni Ni Ni Ni Ni Ni Ni Ni Ni Ni Ni Ni Ni Ni Ni Ni Ni Ni Ni Ni Ni Ni Ni Ni Ni Ni Ni Ni Ni Ni Ni Ni Ni Ni Ni Ni Ni Ni Ni Ni Ni Ni Ni Si Si Si Si Si Si Si Si Si Si Si Si Si Si Si Si Si Si Si Si Si Si Si Si Si Si Si Si Si Si Si Si Si Si Si Si Si Si Si Si Si Si Si Si Si Si Si Si Si Si Si Si Si Si Si Si Si Si Si Si Si Si Si Si Si Si Si Si Si Si Si Si Si Si Si Si Si Si Si Si Si Si Si Si Si Si Si Si Si Si Si Si Si Si Ag", "lowest_form_A": [[0.57, 6.38, 0.34], [4.44, 6.38, 0.34], [0.96, 4.14, 1.7], [4.05, 4.14, 1.7], [2.51, 0.21, 1.78], [5.85, 0.26, 1.91], [5.85, 4.04, 24.75], [2.51, 3.99, 24.88], [0.96, 0.36, 24.96], [4.05, 0.36, 24.96], [4.44, 2.61, 26.31], [0.57, 2.6, 26.31], [0.57, 13.94, 0.34], [4.44, 13.94, 0.34], [0.96, 11.7, 1.7], [4.05, 11.7, 1.7], [2.51, 7.77, 1.78], [5.85, 7.82, 1.91], [5.85, 11.6, 24.75], [2.51, 11.55, 24.88], [0.96, 7.92, 24.96], [4.05, 7.92, 24.96], [4.44, 10.16, 26.31], [0.57, 10.16, 26.31], [2.51, 5.13, 0.21], [5.85, 4.46, 0.3], [0.84, 1.82, 1.82], [4.18, 1.82, 1.82], [0.84, 5.6, 24.84], [4.18, 5.6, 24.84], [5.85, 0.68, 26.36], [2.51, 1.35, 26.45], [2.51, 12.69, 0.21], [5.85, 12.02, 0.3], [0.84, 9.38, 1.82], [4.18, 9.38, 1.82], [0.84, 13.16, 24.84], [4.18, 13.16, 24.84], [5.85, 8.24, 26.36], [2.51, 8.91, 26.45], [0.83, 2.86, 4.03], [4.18, 2.86, 4.03], [2.51, 6.61, 4.14], [5.85, 6.57, 4.14], [4.18, 0.65, 5.45], [0.84, 0.66, 5.46], [5.85, 4.37, 5.51], [2.51, 4.37, 5.55], [4.18, 6.99, 7.82], [0.83, 6.98, 7.82], [5.84, 3.14, 7.86], [2.52, 3.14, 7.86], [0.85, 4.78, 9.2], [4.18, 4.76, 9.21], [5.85, 0.93, 9.29], [2.51, 0.93, 9.29], [0.86, 3.54, 11.43], [4.18, 3.59, 11.5], [5.86, 7.27, 11.57], [2.5, 7.27, 11.57], [2.18, 4.97, 13.05], [6.18, 4.97, 13.05], [6.07, 1.18, 13.67], [2.29, 1.18, 13.67], [5.73, 3.39, 15.04], [2.63, 3.39, 15.04], [4.18, 6.72, 16.37], [0.77, 7.28, 15.24], [5.81, 4.67, 17.31], [2.54, 4.67, 17.31], [4.18, 0.92, 17.48], [0.84, 0.97, 17.48], [2.48, 6.93, 18.78], [5.88, 6.93, 18.78], [0.86, 3.19, 18.84], [4.18, 3.2, 18.87], [2.51, 0.57, 21.12], [5.85, 0.58, 21.16], [0.88, 4.43, 21.19], [4.17, 4.44, 21.19], [5.84, 2.79, 22.52], [2.52, 2.83, 22.53], [0.83, 6.64, 22.63], [4.18, 6.65, 22.6], [0.83, 10.42, 4.03], [4.18, 10.43, 4.03], [2.5, 14.17, 4.13], [5.86, 14.13, 4.14], [4.18, 8.21, 5.46], [0.85, 8.22, 5.46], [5.86, 11.93, 5.5], [2.51, 11.93, 5.54], [4.18, 14.54, 7.78], [0.84, 14.54, 7.82], [5.85, 10.7, 7.87], [2.51, 10.7, 7.87], [0.82, 12.34, 9.2], [4.18, 12.29, 9.2], [5.86, 8.5, 9.3], [2.5, 8.5, 9.3], [0.81, 11.1, 11.43], [4.18, 11.12, 11.54], [5.7, 14.77, 11.63], [2.66, 14.77, 11.63], [2.26, 12.49, 13.0], [6.1, 12.49, 13.0], [6.19, 8.75, 13.67], [2.17, 8.75, 13.67], [5.7, 10.88, 15.05], [2.66, 10.88, 15.05], [4.18, 14.85, 15.15], [0.9, 14.84, 15.24], [5.88, 12.2, 17.36], [2.48, 12.21, 17.36], [4.18, 8.64, 17.63], [0.82, 8.53, 17.48], [2.5, 14.45, 18.79], [5.85, 14.44, 18.79], [0.8, 10.75, 18.84], [4.18, 10.78, 18.93], [2.5, 8.15, 21.13], [5.86, 8.15, 21.17], [0.81, 11.99, 21.19], [4.18, 11.98, 21.2], [5.86, 10.35, 22.52], [2.5, 10.39, 22.53], [0.83, 14.2, 22.63], [4.19, 14.19, 22.63], [0.83, 6.3, 2.58], [4.18, 6.3, 2.58], [5.85, 4.37, 3.2], [2.51, 4.4, 3.32], [2.51, 1.3, 3.83], [5.85, 1.3, 3.88], [4.18, 5.96, 5.7], [0.84, 5.95, 5.7], [4.18, 2.86, 6.29], [0.83, 2.86, 6.3], [5.86, 0.93, 7.02], [2.51, 0.94, 7.02], [5.84, 5.4, 7.65], [2.51, 5.41, 7.66], [0.85, 2.5, 9.45], [4.18, 2.5, 9.48], [4.18, 6.97, 10.09], [0.8, 6.98, 10.11], [5.85, 5.1, 10.81], [2.51, 5.1, 10.81], [5.83, 1.97, 11.5], [2.53, 1.97, 11.5], [0.82, 6.87, 13.04], [4.18, 2.56, 13.5], [0.85, 3.11, 13.65], [2.52, 5.71, 15.2], [5.83, 5.71, 15.21], [2.52, 1.24, 15.92], [5.84, 1.24, 15.92], [0.84, 3.15, 16.53], [4.18, 3.12, 16.65], [0.88, 6.22, 17.21], [2.52, 1.6, 19.01], [5.84, 1.59, 19.03], [2.54, 4.75, 19.57], [5.82, 4.74, 19.58], [0.84, 6.63, 20.36], [4.18, 6.66, 20.29], [0.85, 2.17, 20.97], [4.18, 2.17, 20.97], [5.84, 5.08, 22.77], [2.52, 5.08, 22.82], [2.51, 0.62, 23.34], [5.85, 0.58, 23.46], [0.84, 2.52, 24.08], [4.18, 2.52, 24.08], [0.83, 13.86, 2.59], [4.18, 13.86, 2.58], [5.85, 11.93, 3.19], [2.51, 11.96, 3.32], [2.51, 8.86, 3.83], [5.85, 8.86, 3.88], [4.18, 13.5, 5.68], [0.83, 13.51, 5.7], [4.18, 10.42, 6.3], [0.83, 10.42, 6.3], [5.85, 8.49, 7.03], [2.51, 8.49, 7.04], [5.85, 12.95, 7.64], [2.5, 12.96, 7.66], [0.82, 10.06, 9.44], [4.18, 10.04, 9.49], [4.18, 14.5, 10.01], [0.87, 14.54, 10.11], [5.86, 12.6, 10.75], [2.5, 12.6, 10.75], [5.87, 9.55, 11.49], [2.49, 9.55, 11.49], [0.86, 14.43, 13.04], [4.18, 13.78, 13.14], [4.18, 9.95, 13.49], [0.82, 10.67, 13.65], [2.53, 13.22, 15.17], [5.83, 13.22, 15.17], [2.59, 8.57, 15.94], [5.77, 8.57, 15.94], [0.83, 10.71, 16.53], [4.18, 10.67, 16.69], [4.18, 13.76, 17.19], [0.79, 13.78, 17.21], [2.47, 9.19, 19.04], [5.89, 9.18, 19.06], [2.48, 12.26, 19.63], [5.88, 12.25, 19.64], [0.82, 14.19, 20.36], [4.18, 14.18, 20.36], [0.82, 9.73, 20.97], [4.18, 9.72, 21.01], [5.86, 12.63, 22.76], [2.5, 12.64, 22.82], [2.51, 8.18, 23.35], [5.85, 8.14, 23.47], [0.83, 10.08, 24.07], [4.18, 10.09, 24.07], [4.18, 6.86, 13.54]], "top_of_the_easiest_route_A": [[0.57, 6.38, 0.34], [4.44, 6.38, 0.34], [0.96, 4.14, 1.7], [4.05, 4.14, 1.7], [2.51, 0.21, 1.78], [5.85, 0.26, 1.91], [5.85, 4.04, 24.75], [2.51, 3.99, 24.88], [0.96, 0.36, 24.96], [4.05, 0.36, 24.96], [4.44, 2.61, 26.31], [0.57, 2.6, 26.31], [0.57, 13.94, 0.34], [4.44, 13.94, 0.34], [0.96, 11.7, 1.7], [4.05, 11.7, 1.7], [2.51, 7.77, 1.78], [5.85, 7.82, 1.91], [5.85, 11.6, 24.75], [2.51, 11.55, 24.88], [0.96, 7.92, 24.96], [4.05, 7.92, 24.96], [4.44, 10.16, 26.31], [0.57, 10.16, 26.31], [2.51, 5.13, 0.21], [5.85, 4.46, 0.3], [0.84, 1.82, 1.82], [4.18, 1.82, 1.82], [0.84, 5.6, 24.84], [4.18, 5.6, 24.84], [5.85, 0.68, 26.36], [2.51, 1.35, 26.45], [2.51, 12.69, 0.21], [5.85, 12.02, 0.3], [0.84, 9.38, 1.82], [4.18, 9.38, 1.82], [0.84, 13.16, 24.84], [4.18, 13.16, 24.84], [5.85, 8.24, 26.36], [2.51, 8.91, 26.45], [0.83, 2.87, 4.01], [4.2, 2.87, 4.01], [2.51, 6.61, 4.14], [5.86, 6.57, 4.14], [4.2, 0.65, 5.43], [0.84, 0.66, 5.44], [5.87, 4.37, 5.5], [2.52, 4.38, 5.54], [4.21, 6.99, 7.79], [0.84, 6.99, 7.82], [5.85, 3.14, 7.86], [2.54, 3.16, 7.83], [0.84, 4.82, 9.17], [4.21, 4.78, 9.19], [5.85, 0.94, 9.29], [2.53, 0.92, 9.15], [0.73, 3.64, 11.37], [4.32, 3.75, 11.63], [5.78, 7.21, 11.64], [2.66, 7.23, 11.64], [2.22, 4.96, 12.99], [6.19, 5.0, 13.02], [6.14, 1.18, 13.67], [2.14, 1.21, 13.83], [5.7, 3.41, 15.02], [2.61, 3.44, 15.06], [4.15, 7.33, 15.08], [0.85, 7.36, 15.24], [5.85, 4.69, 17.37], [2.48, 4.69, 17.36], [4.17, 0.98, 17.5], [0.78, 1.01, 17.5], [2.48, 6.9, 18.78], [5.81, 6.92, 18.81], [0.82, 3.2, 18.85], [4.18, 3.2, 18.89], [2.5, 0.58, 21.12], [5.85, 0.58, 21.16], [0.83, 4.43, 21.21], [4.16, 4.43, 21.21], [5.85, 2.79, 22.52], [2.5, 2.83, 22.53], [0.82, 6.64, 22.63], [4.18, 6.64, 22.63], [0.84, 10.43, 4.03], [4.19, 10.42, 4.03], [2.51, 14.17, 4.13], [5.86, 14.13, 4.14], [4.19, 8.22, 5.46], [0.85, 8.22, 5.46], [5.87, 11.93, 5.49], [2.52, 11.92, 5.54], [4.2, 14.54, 7.78], [0.86, 14.53, 7.82], [5.88, 10.69, 7.85], [2.53, 10.69, 7.86], [0.9, 12.35, 9.2], [4.19, 12.28, 9.18], [5.91, 8.47, 9.3], [2.52, 8.49, 9.3], [0.81, 11.08, 11.42], [4.26, 11.1, 11.52], [5.79, 14.8, 11.59], [2.69, 14.56, 11.72], [2.2, 12.44, 13.04], [6.25, 12.57, 12.98], [6.15, 8.74, 13.68], [2.24, 8.77, 13.65], [5.64, 10.97, 15.0], [2.7, 11.0, 15.04], [4.08, 15.0, 15.14], [0.8, 14.86, 15.29], [5.82, 12.27, 17.4], [2.48, 12.27, 17.37], [4.16, 8.5, 17.47], [0.82, 8.56, 17.47], [2.51, 14.48, 18.8], [5.84, 14.47, 18.79], [0.82, 10.76, 18.84], [4.15, 10.76, 18.9], [2.49, 8.14, 21.12], [5.84, 8.14, 21.16], [0.83, 12.0, 21.2], [4.16, 11.99, 21.21], [5.84, 10.35, 22.52], [2.5, 10.39, 22.53], [0.82, 14.2, 22.63], [4.18, 14.2, 22.63], [0.84, 6.3, 2.58], [4.19, 6.3, 2.58], [5.86, 4.37, 3.19], [2.51, 4.4, 3.31], [2.52, 1.3, 3.82], [5.87, 1.3, 3.88], [4.2, 5.95, 5.69], [0.84, 5.96, 5.7], [4.2, 2.86, 6.28], [0.85, 2.86, 6.28], [5.86, 0.94, 7.03], [2.52, 0.94, 6.96], [5.88, 5.4, 7.65], [2.53, 5.42, 7.66], [0.88, 2.51, 9.43], [4.18, 2.53, 9.53], [4.21, 6.96, 10.03], [0.86, 7.0, 10.14], [5.93, 5.1, 10.74], [2.52, 5.03, 10.76], [5.8, 1.98, 11.5], [0.84, 6.92, 13.03], [4.14, 2.29, 13.54], [0.81, 3.13, 13.61], [4.2, 6.12, 13.09], [5.82, 5.74, 15.18], [2.45, 1.3, 16.01], [5.83, 1.24, 15.9], [0.76, 3.25, 16.52], [4.18, 3.16, 16.65], [4.15, 6.25, 17.15], [0.8, 6.26, 17.17], [2.49, 1.63, 19.02], [5.85, 1.61, 19.03], [2.49, 4.71, 19.62], [5.84, 4.71, 19.64], [0.82, 6.63, 20.36], [4.16, 6.63, 20.37], [0.82, 2.17, 20.97], [4.18, 2.16, 20.98], [5.84, 5.08, 22.77], [2.5, 5.08, 22.83], [2.51, 0.62, 23.34], [5.85, 0.59, 23.47], [0.83, 2.52, 24.07], [4.18, 2.52, 24.07], [0.84, 13.86, 2.58], [4.19, 13.86, 2.58], [5.86, 11.93, 3.19], [2.51, 11.96, 3.31], [2.51, 8.86, 3.83], [5.85, 8.86, 3.88], [4.2, 13.51, 5.68], [0.85, 13.52, 5.7], [4.2, 10.42, 6.3], [0.84, 10.42, 6.3], [5.88, 8.49, 7.03], [2.52, 8.5, 7.04], [5.86, 12.95, 7.63], [2.53, 12.96, 7.64], [0.84, 10.05, 9.44], [4.22, 10.03, 9.48], [4.15, 14.54, 10.04], [0.97, 14.58, 10.17], [5.82, 12.68, 10.76], [2.56, 12.53, 10.82], [5.93, 9.5, 11.49], [2.53, 9.56, 11.48], [0.92, 14.45, 13.06], [4.9, 13.06, 14.58], [4.19, 9.92, 13.48], [0.84, 10.67, 13.66], [2.46, 13.32, 15.14], [9.13, 13.3, 15.15], [2.5, 8.81, 15.9], [5.82, 8.81, 15.91], [0.83, 10.76, 16.51], [4.18, 10.72, 16.69], [4.19, 13.85, 17.14], [0.81, 13.83, 17.26], [2.48, 9.17, 19.02], [5.82, 9.18, 19.04], [2.49, 12.28, 19.63], [5.84, 12.26, 19.64], [0.82, 14.2, 20.36], [4.18, 14.2, 20.37], [0.82, 9.74, 20.96], [4.16, 9.72, 20.99], [5.85, 12.64, 22.77], [2.5, 12.64, 22.83], [2.5, 8.18, 23.35], [5.85, 8.14, 23.47], [0.83, 10.08, 24.08], [4.18, 10.08, 24.08], [2.58, 1.91, 11.49]]}, "notes_on_the_results": {"doubts": ["For Ag in place of Si, with one Si vacancy, at the boundary: its route along [-101] passes a form with an atom on another element's site, and such routes weren't sought systematically."]}, "run_times": ["search for forms and paths on the learned potential PET-MAD (223 atoms): 18,802 s on 16 vCPUs (AMD EPYC 9755).", "r²SCAN relaxations of forms, paths and saddles in the DFT code, 25 runs (223 atoms): 10 to 224 s each on one H100.", "force constants on the learned potential PET-MAD, from which DFT's optimiser starts, 20 runs (223 atoms): 85 to 790 s each on 8 vCPUs (AMD EPYC 9755).", "search for forms and paths on the learned potential PET-MAD, 16 runs (95 to 223 atoms): 3 to 2,180 s each on 8 vCPUs (AMD EPYC, AMD EPYC 9755, Intel Xeon).", "r²SCAN single point, with a search for lower electronic states, in the DFT code, 17 runs (223 atoms): 55 to 75 s each on one H100.", "PBEsol stresses of the perfect crystal, for its lattice, in the DFT code (8 atoms): 54 s on 16 vCPUs (AMD EPYC).", "PBEsol single point, with a search for lower electronic states, in the DFT code, 5 runs (223 atoms): 29 to 41 s each on one H100.", "RPBE stresses of the perfect crystal, for its lattice, in the DFT code (8 atoms): 49 s on 16 vCPUs (AMD EPYC).", "RPBE single point, with a search for lower electronic states, in the DFT code, 5 runs (223 atoms): 29 to 47 s each on one H100.", "r²SCAN single point, with a search for lower electronic states, in the DFT code (224 atoms): 55 s on one H200.", "PBEsol single point, with a search for lower electronic states, in the DFT code (224 atoms): 27 s on one H200.", "RPBE single point, with a search for lower electronic states, in the DFT code (224 atoms): 39 s on one H200.", "r²SCAN relaxations of forms, paths and saddles in the DFT code, 21 runs (95 atoms): 202 to 735 s each on 8 vCPUs (AMD EPYC 9755).", "r²SCAN single point, with a search for lower electronic states, in the DFT code, 7 runs (95 to 96 atoms): 413 to 759 s each on 8 vCPUs (AMD EPYC, AMD EPYC 9755).", "PBEsol single point, with a search for lower electronic states, in the DFT code, 4 runs (95 to 96 atoms): 172 to 297 s each on 8 vCPUs (AMD EPYC, AMD EPYC 9755).", "RPBE single point, with a search for lower electronic states, in the DFT code, 4 runs (95 to 96 atoms): 156 to 339 s each on 8 vCPUs (AMD EPYC, AMD EPYC 9755)."]}